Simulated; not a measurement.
{"property": "adsorption energy", "adsorbate": "Mn2(CO)10", "adsorbate_name": "dimanganese decacarbonyl", "adsorbate_formula": "C10Mn2O10", "surface": "α-cristobalite SiO₂(101) with 4.9 single silanols per nm²", "series": ["Adsorption of Mn2(CO)10 on the metals, nitrides and oxides that meet in selective deposition, changing the surface"], "definition": "The energy of the slab with one adsorbate, less those of the relaxed clean slab and the free adsorbate, so that a negative one means binding. It has no zero-point, thermal or spin–orbit term.", "method": "Plane-wave PAW DFT, with a dipole correction and Gaussian smearing of 0.01 eV, extrapolated to none. r²SCAN+rVV10 relaxed the slabs at a cutoff of 570 eV with the Γ point. rev-vdW-DF2, RPBE-D3, HSE06-D3 and ωB97M-V are self-consistent single points on those structures, at 510 eV (570 for ωB97M-V). D3 is the dftd3 library's, with zero damping for RPBE and Becke–Johnson damping for HSE06. The free adsorbate is in a box, at Γ, relaxed from a conformer that the learned potential OrbMol chose. The DFT code's cutoffs are the middle of a smooth edge, and its single points have its search for lower electronic states. The slab's runs have no spin, and that with the adsorbate was tested for a magnetic state.", "slab": "The slab was cut from the bulk crystal, with two sheets of tetrahedra. Its lowest layers are held at the bulk's places, and their cut bonds are capped with H. Its top was annealed with the learned potential PET-MAD-S 1.6, and r²SCAN+rVV10 then chose among several forms. Its cell has 64 O, 32 Si and 16 H, and one adsorbate on one side, which is 0.61 per nm².", "search": "The learned potential PET-MAD with D3 and another learned potential proposed poses from 240 starts and 54 further moves. DFT took a few steps in 10 trials, and went on to relax 4. The search was for the whole molecule, and didn't look for its reactions, whose products may lie much lower. Starts were put in contact, so a barrier may lie between the gas and a structure here.", "known_errors": "Against 14 measured energies of small molecules on hydroxylated silica, r²SCAN+rVV10 failed our check. It missed them by 0.51 eV on average (95% of their mean), mostly binding too strongly, and changes between like cases by 0.30 eV (326%). The other methods' errors in the energies were 83% in rev-vdW-DF2, 78% in RPBE-D3, 101% in HSE06-D3 and 93% in ωB97M-V. All but one of those cases set a powder against the best site of a small patch of glass, which has deep hollows and strained Si. They leave out additions across a Si–O bond, by a rule made after the first results. On quartz, the one crystal, r²SCAN+rVV10's error was 5%. None of those adsorbates had Mn. In 76 adsorptions of molecules on silicon and, less often, its oxide and nitride, mostly weak ones, the mean differences from our values corrected to CCSD(T) were 8% (0.05 eV) for r²SCAN+rVV10, 10% for rev-vdW-DF2, 12% for ωB97M-V, 15% for RPBE-D3 and 17% for HSE06-D3. In 70 random cases, two searches that were at least as thorough as this one differed by over 0.05 eV in five (by up to 1.2 eV, or about 50%), and in a sixth only one of them found a minimum with the molecule whole. So a lower structure is missed in a few per cent or more. In 25 cases, 1.3 to 2 times the area moved the energy by 0.02 eV on average (1%), and 0.19 at most. In 27 cases on nine crystalline faces, a slab half as thick again moved it by 0.01 eV on average (1%) and 0.08 at most, but on rutile TiO₂(110) the thickness moved it by up to 0.3 eV (12%).", "adsorption_energy_eV": {"r²SCAN+rVV10": -0.7, "rev-vdW-DF2": -0.55, "RPBE-D3": -0.58, "HSE06-D3": -0.78, "ωB97M-V": -0.73}, "agreement": "The 5 functionals agree on the sign. They span 0.23 eV, or 33% of r²SCAN+rVV10's value.", "log10_of_the_desorption_rate_per_s": {"about": "Only an estimate, which takes the binding energy for the barrier. Its prefactor of 1e16 per second is assumed, and could be off by two or three powers of ten. Each 0.1 eV of error in the energy is about another, and r²SCAN+rVV10 mostly binds too strongly, so the true rate is probably higher, and may lie outside the range. A reaction may come first.", "150 °C": {"r²SCAN+rVV10": 8, "range_over_the_functionals": [7, 9]}, "300 °C": {"r²SCAN+rVV10": 10, "range_over_the_functionals": [9, 11]}}, "in_r²SCAN+rVV10": {"geometry": {"about": "A bond here is a distance within 0.4 Å of the sum of two covalent radii, or 0.3 Å with H.", "binding": "No atom of it is within bonding distance of the surface. It accepts 1 hydrogen bond.", "hydrogen_bonds_ang": [{"surface O–H···O": 2.04}], "height_of_its_lowest_O_over_the_outermost_O_ang": 0.21, "its_most_changed_bonds_free_and_adsorbed_ang": {"Mn–C": [[1.788, 1.775], [1.836, 1.845], [1.836, 1.828], [1.836, 1.841]]}, "largest_move_in_the_slab_but_for_H_ang": {"O": 0.29}, "shortest_distance_to_its_periodic_images_ang": 5.89}, "parts_of_the_energy_eV": {"straining_the_slab": 0.08, "straining_the_adsorbate": 0.02, "between_its_periodic_images_without_the_slab": -0.01, "joining_the_two_in_those_shapes": -0.79}, "rVV10's_term_within_the_whole_eV": -0.46, "bader_charges_e": {"net_on_the_adsorbate's_atoms": -0.01, "at_its_closest_bonds_before_and_after": {"surface H (which had bonds to 1 O)": [0.62, 0.64], "adsorbate O (which had bonds to 1 C)": [-1.18, -1.22]}}, "dipole_of_the_free_adsorbate_debye": 0.0, "shift_of_the_vacuum_level_on_adsorption_eV": -0.16, "other_relaxed_structures": [{"binding": "No atom of it is within bonding distance of the surface, and it has no ordinary hydrogen bond.", "energy_from_the_same_zero_eV": -0.68}], "structure": {"about": "In Å, from the slab's nearest atom, with z along the outward normal.", "cell_ang": [[12.857, 0.0, 0.0], [-2.052, 12.692, 0.0], [0.0, 0.0, 32.0]], "adsorbate": ["Mn 1.58 -6.69 3.50", "C 2.84 -6.96 2.19", "O 3.65 -7.14 1.41", "C 0.23 -7.17 2.35", "O -0.62 -7.48 1.66", "C 2.88 -5.93 4.55", "O 3.70 -5.48 5.21", "C 1.77 -8.33 4.18", "O 1.89 -9.38 4.62", "C 0.31 -6.18 4.73", "O -0.47 -5.89 5.51", "Mn 1.26 -3.98 2.45", "C -0.55 -4.25 2.64", "O -1.68 -4.40 2.75", "C 1.23 -4.91 0.88", "O 1.22 -5.50 -0.10", "C 1.33 -3.38 4.19", "O 1.37 -3.00 5.27", "C 1.07 -2.39 1.70", "O 0.94 -1.36 1.19", "C 3.09 -3.93 2.34", "O 4.23 -3.88 2.25"], "nearest_atoms_of_the_slab": ["H 0.00 0.00 0.00", "H -1.99 -6.54 -0.11", "H -1.07 -9.14 -0.30", "H 3.09 -0.30 -0.25", "H 4.34 -2.72 -0.33", "O 0.35 -7.36 -2.12", "O 2.95 -7.21 -1.70", "O 1.72 -3.79 -2.43", "O -0.80 -3.99 -1.68", "O -0.38 0.50 -0.73", "O -1.95 -9.11 -0.69", "O 1.39 -8.91 -0.32", "O -2.37 -5.68 -0.30", "Si 1.68 -8.20 -1.76", "O 3.43 -2.76 -0.67", "O 3.22 0.65 -0.28", "O 0.34 -1.64 -2.17", "Si 3.26 -3.44 -2.15", "Si 0.24 -3.18 -2.63", "O 4.07 -4.83 -2.22", "H 1.70 -9.82 -0.23", "Si -2.06 -5.01 -1.75", "H 7.01 -3.46 -0.21", "O 6.70 -2.56 -0.35", "Si -0.51 -0.26 -2.16", "Si 3.98 -6.39 -2.64"]}}, "orbital_levels_from_the_vacuum_eV": {"about": "A thin slab's edges differ from a thick crystal's, and may be those of either face. An empty level within 1.2 eV of the vacuum is left out.", "r²SCAN+rVV10": {"clean_slab_over_the_whole_zone": {"highest_filled": -8.31, "lowest_empty": -1.59}, "free_adsorbate": {"highest_filled": -6.49, "lowest_empty": -3.15}, "with_the_adsorbate_on_the_mesh": {"highest_filled": -6.52, "lowest_empty": -3.22, "shares_of_those_on_the_adsorbate": [1.0, 0.99]}}, "HSE06": {"clean_slab_over_the_whole_zone": {"highest_filled": -9.17, "lowest_empty": -1.4}, "free_adsorbate": {"highest_filled": -6.68, "lowest_empty": -2.6}, "with_the_adsorbate_on_the_mesh": {"highest_filled": -6.7, "lowest_empty": -2.65, "shares_of_those_on_the_adsorbate": [1.0, 0.99]}}}, "runs_below": "They are those on the slab with its adsorbate, and any that ran out of memory. The references' had like inputs, and are left out with their warnings. The first steps were stopped after six on purpose, which the DFT code can call a failure.", "run_times": ["relaxations with a learned potential, and not DFT (134 atoms): 58 s on one shared H100.", "search for poses with the learned potential PET-MAD-S 1.6.0 and D3 (134 atoms): 2,525 s on 16 vCPUs (AMD EPYC).", "r²SCAN+rVV10 first steps from several poses in the DFT code, 3 runs (134 atoms): 353 to 451 s each on 8 vCPUs (AMD EPYC).", "r²SCAN+rVV10 relaxation, 4 runs (134 atoms): 54 to 642 s each on 8 vCPUs (AMD EPYC, Intel Xeon).", "run in the DFT code that needed more memory, 2 runs: 242 to 255 s each on 8 vCPUs (AMD EPYC).", "r²SCAN+rVV10 single point, 2 runs (134 atoms): 197 to 239 s each on 16 vCPUs (AMD EPYC).", "rev-vdW-DF2 and RPBE single points (134 atoms): 60 s on 8 vCPUs (AMD EPYC).", "HSE06 single point (134 atoms): 18 s on one H200.", "ωB97M-V single point (134 atoms): 31 s on one H200."]}